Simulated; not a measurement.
{"formula": "Ag5SbS4", "space_group": "Cmc2_1", "property": "lattice thermal conductivity", "of": {"temperature_K": 600}, "method": {"name": "the phonons' Boltzmann equation by relaxation times, with three-phonon and isotope scattering, and wave-like tunnelling between branches, on forces from r²SCAN", "program": "The DFT code and phono3py 4.13, with our own scripts for the force constants", "known_error": "In our tests near 300 K, some in PBEsol, crystals that were too anharmonic for this method or had imaginary modes came out at 0.3 to 4 times the measured value."}, "notes": ["An element's sites are numbered in the order in which the structure lists them.", "Wavevectors q are in the reciprocal axes of the conventional cell.", "The values leave out spin–orbit coupling.", "The remaining notes are on the crystal's structure and ground state.", "r²SCAN puts Cu's and Ag's filled d levels too high, so such a compound's gap is typically 0.6 to 1.1 eV too narrow, and can close."], "caution": "Some of these results are doubtful; see the notes after them.", "values": {"conductivity_W_per_m_K": null}, "structure": {"cell": {"a": 7.79, "b": 12.387, "c": 8.811}, "sites": [["Ag", "4a", 0, 0.1426, 0], ["Ag", "8b", 0.1927, 0.0592, 0.3485], ["Ag", "8b", 0.1845, 0.3776, 0.161], ["Sb", "4a", 0, 0.3267, 0.5645], ["S", "4a", 0, 0.0254, 0.6522], ["S", "4a", 0, 0.4843, 0.9713], ["S", "8b", 0.2318, 0.2659, 0.3974]], "relaxed_in": "r²SCAN", "starting_structure": "a measured one from the Crystallography Open Database"}, "ground_state": {"method": "r²SCAN", "program": "dft", "energy_above_hull_meV_per_atom": 8, "magnetic_order": "none"}, "notes_on_the_results": {"notes": ["The conductivity isn't settled, since the fitted force constants give imaginary phonons, among them one of 6i cm⁻¹ at q = (0, 0, 1/3) (in the Brillouin zone of Cmc2_1), with 90% of its kinetic energy on Ag (55% on Ag2 and 26% on Ag3), which may be the fit's error or a real instability.", "With the imaginary modes simply left out, phono3py gives 0.31 W/(m K) at 600 K, as a mean over directions, with principal values from 0.26 to 0.35. That is by relaxation times and tunnelling, and without four-phonon scattering. It may be far off, and counts as no value. In our test in DFT, five real crystals with modes of up to 110i cm⁻¹ came out at 0.3 to 1.9 times their measured conductivities.", "Its harmonic spectrum, by frozen waves, leaves it unsettled whether any mode is imaginary. The lowest came out at 6i cm⁻¹ at q = (0, 0, 1/3)."]}, "run_times": {"this_property": ["Drawing of randomly displaced supercells: 3 s on 4 vCPUs (Intel Xeon).", "r²SCAN single point, 74 runs: from 12 s (60 atoms, 6 k-points) to 68 s (80 atoms, 4 k-points) on 16 vCPUs, summing to 32 min.", "r²SCAN DFPT permittivity and Born charges with their ground state (20 atoms, 60 k-points, further k-points of its own for the field's response): 3.0 min on 16 vCPUs (AMD EPYC).", "phono3py, harmonic phonons, after a fit of force constants to given forces (20 atoms, 350 q-points): 77 s on 16 vCPUs (AMD EPYC).", "phono3py, phonon Boltzmann transport by relaxation times with three-phonon scattering, after a fit of force constants to given forces (20 atoms, 350 q-points): 2.8 min on 16 vCPUs (AMD EPYC).", "Together these used 11 vCPU-hours."]}}